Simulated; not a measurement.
{"formula": "Rb2VTe2S", "space_group": "P-1", "property": "effective masses", "method": {"name": "r²SCAN+rVV10 without spin–orbit coupling or phonons, as the bare bands' conductivity masses, averaged over each edge's carriers at 300 K", "program": "The DFT code and BoltzTraP2 26.3.1"}, "notes": ["A carrier's mass is the harmonic mean over directions.", "The distance to the next band is the least at one k-point, among the states within 0.1 eV of the edge.", "A density-of-states mass gives the effective density of states at 300 K, and can lie under the conductivity mass where a band isn't parabolic.", "Spin–orbit coupling on its heavy atoms can change the masses markedly.", "Coordinates of k are in the reciprocal axes of the conventional cell.", "The remaining notes are on the crystal's structure and ground state.", "Without spin–orbit coupling, a narrow gap in r²SCAN+rVV10 of a compound of Sb, Te, Hg or Tl can be too wide as well as too narrow."], "caution": "Some of these results are doubtful; see the notes after them.", "values": {"electron_mass_mₑ": 2.9, "electron_masses_by_direction_mₑ": {"at 10° from [10−1]": 1.5, "at 6° from b": 3.2, "at 23° from [1−11]": 20}, "electron_density_of_states_mass_mₑ": 3.2, "effective_density_of_conduction_states_at_300_K_per_cm3": 1.4e+20, "conduction_bottom_at": "Γ", "distance_to_the_next_conduction_band_eV": 0.33, "hole_mass_mₑ": 11, "hole_masses_by_direction_mₑ": {"at 10° from a": 6.2, "at 19° from [01−1]": 16, "at 12° from [1−1−1]": 27}, "hole_density_of_states_mass_mₑ": 10, "effective_density_of_valence_states_at_300_K_per_cm3": 8.3e+20, "valence_top_at": "zone-boundary point k = (0.5, 0.5, 0.5)", "distance_to_the_next_valence_band_eV": 0.34}, "structure": {"cell": {"a": 7.319, "b": 7.844, "c": 8.868, "alpha": 76.21, "beta": 68.84, "gamma": 69.28}, "sites": [["Rb", "2i", 0.0817, 0.1719, 0.1706], ["Rb", "2i", 0.3414, 0.5809, 0.3172], ["V", "2i", 0.3914, 0.0415, 0.6527], ["Te", "2i", 0.1604, 0.3522, 0.7294], ["Te", "2i", 0.3949, 0.8131, 0.9019], ["S", "2i", 0.2925, 0.9459, 0.4863]], "relaxed_in": "r²SCAN+rVV10", "starting_structure": "a calculated one from the Open Quantum Materials Database"}, "ground_state": {"method": "r²SCAN+rVV10", "program": "dft", "energy_above_hull_meV_per_atom": 68, "magnetic_order": "none"}, "notes_on_the_results": {"notes": ["The gap of these bands, 0.86 eV, is well under HSE06's with spin–orbit coupling, 1.81, so their edges may be other states than the real ones, or have other shapes."], "on_the_method": {"known_error": "We have no test on bands as narrow as its holes', whose masses depend strongly on the functional, and whose real carriers often hop as small polarons."}}, "run_times": {"this_property": ["r²SCAN+rVV10 single point with band energies, 6 runs (12 atoms, 60 k-points): from 8 s (bands at 1 k-point) to 67 s (bands at 320 k-points) on 16 vCPUs (Intel Xeon), summing to 3.1 min.", "BoltzTraP2, band interpolation and Boltzmann transport (12 atoms, 5 bands, 582 irreducible k-points): 6 s on 4 vCPUs (AMD EPYC).", "Together these used 49 vCPU-minutes."]}}